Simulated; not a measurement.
{"series": "desorption of a radical, as the crystal changes (reaction: Cl* → Cl(g); face: (110); cover of the other sites: none; other atom's group: nothing)", "what_changes": "the crystal", "about": "These values are gathered from the members' own records, and the series may have further members that aren't given here. A pair of members is compared in the methods that have both. The methods disagree on it if two put it in opposite orders, each by more than any stated margin, and it's otherwise too close to tell if one is within that margin. Signs are counted likewise. A percentage is null where the mean size is within the margin. Agreement between methods doesn't show that they're right.", "quantities": [{"quantity": "the desorption energy, in eV", "methods_and_checks": ["Plane-wave PAW DFT on slabs in the DFT code, with no zero-point terms. A learned potential proposed the structures, r²SCAN+rVV10 converged them, and any other method is a single point on those. Too few measurements were found to check this sort of step. Against the measured barrier to methyl's desorption from GaAs(001), whose face and coverage needn't be ours, r²SCAN+rVV10 was 0.37 eV too low (19% of its size). On the same structures the error was 0.26 eV (13%) in HSE06-D3(BJ), 0.36 eV (18%) in rev-vdW-DF2, 0.74 eV (38%) in RPBE. RPBE has no dispersion term, so can put a state that dispersion binds, as it does a large adsorbed molecule, far too high. The methods' agreement is therefore also counted without it."], "members": [{"member": "AlAs, at a surface Al atom", "r²SCAN+rVV10": 3.18, "HSE06-D3(BJ)": 3.12, "rev-vdW-DF2": 3.08, "RPBE": 2.71}, {"member": "AlSb, at a surface Al atom", "r²SCAN+rVV10": 3.46, "HSE06-D3(BJ)": 3.4, "rev-vdW-DF2": 3.34, "RPBE": 3.0}, {"member": "GaAs, at a surface Ga atom", "note": "The program warned of one of its states in HSE06-D3(BJ).", "r²SCAN+rVV10": 2.68, "HSE06-D3(BJ)": 2.44, "rev-vdW-DF2": 2.72, "RPBE": 2.29}, {"member": "GaP, at a surface Ga atom", "r²SCAN+rVV10": 2.59, "HSE06-D3(BJ)": 2.51, "rev-vdW-DF2": 2.5, "RPBE": 2.07}, {"member": "GaSb, at a surface Ga atom", "note": "The program warned of one of its states in HSE06-D3(BJ).", "r²SCAN+rVV10": 2.99, "HSE06-D3(BJ)": 2.79, "rev-vdW-DF2": 3.0, "RPBE": 2.61}, {"member": "InAs, at a surface In atom", "note": "The program warned of one of its states in HSE06-D3(BJ).", "r²SCAN+rVV10": 2.53, "HSE06-D3(BJ)": 2.29, "rev-vdW-DF2": 2.61, "RPBE": 2.22}, {"member": "InP, at a surface In atom", "r²SCAN+rVV10": 2.53, "HSE06-D3(BJ)": 2.45, "rev-vdW-DF2": 2.43, "RPBE": 2.06}, {"member": "InSb, at a surface In atom", "note": "The program warned of one of its states in HSE06-D3(BJ).", "r²SCAN+rVV10": 2.76, "HSE06-D3(BJ)": 2.55, "rev-vdW-DF2": 2.82, "RPBE": 2.46}], "agreement": {"margin": 0.03, "all methods but RPBE": {"on_each_member's_sign": {"agree": 8, "disagree": 0}, "on_each_pair's_order": {"agree": 24, "disagree": 3, "too_close_to_tell": 1}}, "all methods": {"on_each_member's_sign": {"agree": 8, "disagree": 0}, "on_each_pair's_order": {"agree": 23, "disagree": 3, "too_close_to_tell": 2}}, "HSE06-D3(BJ) against r²SCAN+rVV10": {"on_each_member's_sign": {"agree": 8, "disagree": 0}, "on_each_pair's_order": {"agree": 25, "disagree": 1, "too_close_to_tell": 2}, "mean_difference": -0.146, "mean_absolute_difference_as_percent_of_the_mean_size": 5.1, "mean_absolute_difference_in_changes_between_members_as_percent_of_their_mean_size": 24.2}, "rev-vdW-DF2 against r²SCAN+rVV10": {"on_each_member's_sign": {"agree": 8, "disagree": 0}, "on_each_pair's_order": {"agree": 26, "disagree": 1, "too_close_to_tell": 1}, "mean_difference": -0.0275, "mean_absolute_difference_as_percent_of_the_mean_size": 2.6, "mean_absolute_difference_in_changes_between_members_as_percent_of_their_mean_size": 24.6}, "RPBE against r²SCAN+rVV10": {"on_each_member's_sign": {"agree": 8, "disagree": 0}, "on_each_pair's_order": {"agree": 25, "disagree": 1, "too_close_to_tell": 2}, "mean_difference": -0.412, "mean_absolute_difference_as_percent_of_the_mean_size": 14.5, "mean_absolute_difference_in_changes_between_members_as_percent_of_their_mean_size": 24.3}}}]}